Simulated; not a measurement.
{"formula": "Sr8Sc", "space_group": "I4/mmm", "property": "relaxed structure and formation energy", "method": {"name": "r²SCAN", "program": "dft", "known_error": "On alloys and other crystals with few anions or none in our tests, it missed measured formation enthalpies by 0.05 eV per atom and volumes by 1.5% on average. Its competing phases and elements may have used any of our builds. Put on one zero, their energies agreed within 0.13 meV per atom in nine of ten, but about one magnetic run in fifty ended in another state."}, "notes": ["A learned potential took the relaxation's first steps, and DFT finished it. No distortion of lower symmetry was looked for, except any that an order of spins or orbitals brings, so the crystal may be unstable against one.", "The hull is built from a list of measured and predicted phases of these elements, in the same method. Most of those were relaxed by a learned potential and then loosely by DFT, which in a few left the potential's cell as it was.", "In our tests the cohesive energies of 22 transition metals missed by 0.4 eV per atom on average, and a compound carries its elements' errors in proportion.", "The states at the Fermi level are averaged over about 0.1 eV.", "A label such as Sr1 counts that element's sites, in the structure's order.", "Our list of phases has no other structure of this formula, so none was compared.", "r²SCAN can give a metal moments that are too large, or that the real one lacks, and can choose the wrong order."], "values": {"formation_energy_eV_per_atom": 0.13, "energy_above_hull_meV_per_atom": 130, "cohesive_energy_eV_per_atom": 1.91, "band_gap_eV": 0.0, "states_at_fermi_level_per_eV_per_atom": 1.13, "unenhanced_sommerfeld_coefficient_mJ_per_K2_per_mol_of_atoms": 2.67, "density_g_per_cm3": 2.64, "volume_Å3_per_atom": 52.12, "magnetic_order": "antiferromagnetic", "kind_of_order_is_decided_in_this_method": true, "net_moment_μB_per_formula_unit": 0.0, "dimensions_of_bonding": 3, "is_polar": false, "nearest_neighbours_Å": {"Sr–Sr": 3.88, "Sr–Sc": 3.99}, "neighbours": {"Sc": "12 Sr (4 at 3.99 and 8 at 4.10 Å) [cuboctahedron]", "Sr1": "10 Sr at 3.88 to 4.48 Å and 2 Sc at 4.10 Å [cuboctahedron]", "Sr2": "1 Sc at 3.99 Å and 11 Sr at 4.16 to 4.41 Å [cuboctahedron]"}, "lowest_mixture_of_other_formulas": [{"formula": "Sr", "share_of_atoms": 0.889}, {"formula": "Sc", "share_of_atoms": 0.111}], "energy_above_that_mixture_meV_per_atom": 130}, "structure": {"cell": {"a": 12.399, "c": 6.102}, "sites": [["Sc", "2a", 0, 0, 0], ["Sr", "8h", 0.3436, 0.3436, 0], ["Sr", "8i", 0.3221, 0, 0]], "relaxed_in": "r²SCAN", "before_relaxation": {"source": "a guess, made by putting other elements into a known structure and scaling its cell", "space_group": "I4/mmm", "cell": {"a": 12.097, "c": 5.958}, "sites": [["Sc", "2a", 0, 0, 0], ["Sr", "8h", 0.3331, 0.3331, 0], ["Sr", "8i", 0.3344, 0, 0]]}}, "notes_on_the_results": {"notes": ["The formation energy is relative to fcc Sr (ferromagnetic in r²SCAN, unlike the real metal; the moments lower that metal by about 8 meV per Sr atom) and hcp Sc (ferromagnetic in r²SCAN, unlike the real metal; the moments lower that metal by about 40 meV per Sc atom)."]}, "run_times": {"relaxation_and_ground_state": ["The learned potential PET-MAD, first guess at the structure, which DFT may not use (9 atoms): 12 s on 4 vCPUs (AMD EPYC).", "r²SCAN single point, 5 runs (9 atoms): from 13 s (81 k-points, light settings) to 56 s (96 k-points, spin-polarised, light settings) on 4 vCPUs (AMD EPYC), summing to 2.9 min.", "r²SCAN single point, 3 runs (18 atoms, 48 k-points, spin-polarised, light settings): 17 to 67 s each on 16 vCPUs (AMD EPYC), summing to 1.9 min.", "r²SCAN relaxation, 5 runs (spin-polarised): from 32 s (9 atoms, 180 k-points, 3 steps) to 92 s (18 atoms, 54 k-points, 6 steps) on 16 vCPUs (AMD EPYC), summing to 4.4 min.", "r²SCAN relaxation, 2 runs (18 atoms, spin-polarised): 17 min (54 k-points, 6 steps) and 20 min (90 k-points, 4 steps) on 16 vCPUs (AMD EPYC).", "r²SCAN single point (18 atoms, 90 k-points, spin-polarised): 8.4 min on 16 vCPUs (AMD EPYC).", "r²SCAN single point with band energies (18 atoms, 90 k-points, bands at 48 k-points, spin-polarised): 55 s on 16 vCPUs (AMD EPYC).", "Together these used 14 vCPU-hours."]}}